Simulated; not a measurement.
{"formula": "Cr4Rh3Ir2", "space_group": "C2/m", "property": "orbital make-up of the electronic states", "method": {"name": "r²SCAN, with Löwdin's projections of the states", "program": "our DFT code", "known_error": "In our tests on 61 crystals, our DFT code and VASP agreed within 0.05 eV on a centre and 1 point on a share nine times in ten, but another choice of orbitals often changes a share by 10 to 60% of itself, and typically moves a centre by 0.1 eV, or by 0.3 for an early metal's d and 0.7 for a metal's p."}, "notes": ["Our DFT code projects the states on free atoms' orbitals, made orthogonal by Löwdin's method, and our own script averages over energy, so counts and shares are approximate.", "A shell's centre is the mean energy of the middle 80% of its filled states, over all its element's atoms, and its marks are the means around their 10% and 90% points. Its count includes its share of the bonds, so a formally empty shell has one too.", "Energies are from the Fermi level, and states are counted down to −12 eV, or −17 for Cr 3d. A shell may have gaps between its marks, so its centre is a mean and needn't be a level. Weight in a distant band can pull a mark far out, and the centre too.", "Densities of states are of both spins, and are converged to about 5%, except beside narrow peaks and in dips. Those at the Fermi level are averaged over about 0.1 eV, so beside a steep edge they take in its tail.", "The rest of the states lies in shells that aren't named, such as most elements' outer s, or in no orbital, as between the atoms. Most metals' empty p shells aren't projected on, so their neighbours' counts and shares take in part of that weight.", "These states are calculated without spin–orbit coupling, which would split Ir 5d.", "The remaining notes are on the crystal's structure and ground state.", "r²SCAN puts the magnetic metals Cr, Fe and Co too low in energy beside many of their compounds, so one that has been made can seem unstable, most of all where that element is among its competing phases.", "r²SCAN can give a metal moments that are too large, or that the real one lacks, and can choose the wrong order.", "r²SCAN's large moments on Cr made several metals' volumes over 5% too large in our tests."], "structure": {"cell": {"a": 8.364, "b": 3.817, "c": 8.046, "beta": 107.25}, "sites": [["Cr", "4i", -0.0042, 0, 0.6711], ["Cr", "4i", 0.335, 0, 0.108], ["Rh", "2a", 0, 0, 0], ["Rh", "4i", 0.3341, 0, 0.4432], ["Ir", "4i", 0.3285, 0, 0.7762]], "relaxed_in": "r²SCAN", "starting_structure": "a calculated one from the Alexandria database"}, "values": {"filled_shells": {"Cr 3d": {"electrons_per_atom": 4.9, "centre_eV": -2.03, "lower_mark_eV": -4.7, "upper_mark_eV": -0.4}, "Rh 4d": {"electrons_per_atom": 8.2, "centre_eV": -2.97, "lower_mark_eV": -5.1, "upper_mark_eV": -0.7}, "Ir 5d": {"electrons_per_atom": 7.9, "centre_eV": -3.25, "lower_mark_eV": -5.2, "upper_mark_eV": -0.8}}, "states_at_the_fermi_level_per_eV_per_atom": 0.84, "mean_states_per_eV_per_atom_in_ranges_from_the_fermi_level": {"−1.5 to 0 eV": 1.38, "−0.3 to 0 eV": 1.06, "0 to 0.3 eV": 0.74, "0 to 1.5 eV": 0.71}, "shares_at_the_fermi_level_percent": {"Cr 3d": 41, "Rh 4d": 28, "Ir 5d": 18, "the rest": 13}, "states_at_the_fermi_level_per_eV_per_atom_of_its_element": {"Cr 3d": 0.78, "Rh 4d": 0.71, "Ir 5d": 0.66}}, "ground_state": {"method": "r²SCAN", "program": "our DFT code", "energy_above_hull_meV_per_atom": 32, "magnetic_order": "antiferromagnetic"}, "notes_on_the_results": {"notes": ["Within 1.5 eV of the Fermi level the density of states, per eV and atom and averaged over about 0.1 eV, is highest (1.54) at −0.75 eV. Within 1.5 eV of the Fermi level it is lowest (0.52) at the upper end of that range."]}, "run_times": {"this_property": ["Our DFT code, r²SCAN single point with density of states (18 atoms, 500 k-points, 2,592-point k-mesh for the density of states, spin-polarised): 3.5 min on 16 vCPUs (AMD EPYC)."]}}